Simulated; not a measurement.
{"film": "amorphous Ga₂O₃", "defect": "one H in an oxygen vacancy", "method": "Plane-wave PAW DFT in VASP 6.6.1, with the potentials In_d, Ga_d_GW, Zn, O and H, at 450 eV, in a periodic amorphous cell of about 72 metal atoms, made self-consistent at the one k-point (¼, ¼, ¼). Each run begins with a rough one in PBEsol, which in a charged cell gives a BRMIX warning, as it starts from neutral atoms. Every run is a single point at a structure that r²SCAN relaxed in our DFT code, in a cell that a learned potential had quenched. A defect's structure is a minimum from a search about one site. It needn't be the lowest there, nor its charge the stable one. The cell has one defect for about 100 O, and a uniform background cancels any charge. Its O are matched to the perfect film's by the least movement, which also names any vacant site, and a distance from the defect is from the nearest of that site and its H. r²SCAN and LAK are meta-GGAs, and HSE06 is a screened hybrid. A shift is a core electron's binding energy, as XPS sees it, less its element's mean in the perfect cell. An initial-state shift has no hole, and is that of the depth of r²SCAN's 1s level, for the metals too. A shift with the hole comes from the cost in total energy of taking an electron from one atom's O 1s, In 3d, Ga 2p or Zn 2p shell and out of the cell, while the valence electrons relax, without spin, and the atoms and the other core electrons are held. That cost less the 1s level's depth is set against its mean over eight O, or two atoms of that metal, drawn at random from the perfect cell, and the difference is added to the initial-state shift. A defect's cell is aligned with the perfect one on the levels of the half of the atoms that lie furthest from the defect. The atoms described are any hydroxyl's O, the nearest metal to any H on metal and, where electrons are trapped, the nearby metal or pair of metals whose spheres gain most s electrons in r²SCAN. Beside an H, those must also match the metals that hold the electrons in our DFT code. If that leaves no O or no metal, the most changed one is added, which is that within 4 Å whose 1s level the defect moves most, up or down. In, Ga and Zn count as bonded to O within 2.65, 2.35 and 2.5 Å, and to H within 2.45, 2.2 and 2.25, and H to O within 1.3.", "film's_making": "The film is modelled by 8 cubic, periodic and stoichiometric cells of 180 atoms, with no surface and no hydrogen of their own. A learned potential cooled each from a melt, at 10 K/ps from 1,900 to 700 K, at no pressure. r²SCAN relaxed the cells to zero pressure, though a cube keeps a shear stress of about 1 GPa, and aged them: it put a vacancy (neutral, and +2) or a proton at each O, or a hydride beside each metal atom, relaxed, undid that and relaxed again, and kept any form that was over 0.04 eV lower with no O–O or metal–metal bond. A wider search can still find lower ones. A sputtered or ALD film isn't made so, and its structure may differ.", "known_errors": "An initial-state shift can have the wrong sign beside a defect: in our first 450 or so defects, r²SCAN's hole added 0.4 to 1.0 eV at a hydroxyl, and took 0.3 to 1.0 eV from a metal with trapped electrons, 0.2 ± 0.1 from a hydride's metal and 0.1 ± 0.2 from an O beside a vacancy. Beside a charged defect that was alone, with no free carriers, the shifts would be roughly 0.2 eV higher for each positive charge and lower for each negative one, which can be 100% of them, and that isn't added. The few drawn atoms leave the zero of the shifts with a hole unsure by about 0.04 eV, or 8% of a shift of 0.5 eV. In five defects' cells, a cutoff of 600 eV or four k-points moved r²SCAN's shifts by at most 0.01 eV, or 2% of their mean size. Between gases, such shifts were within about 5% of those of PySCF with all electrons, though each metal had only two or three gases. No larger cell was tried, and no second code has repeated a film.", "lab_check": "Against hydroxyls' measured O 1s shifts in eight crystalline hydroxides and oxyhydroxides, r²SCAN's were 14% (0.16 eV) off on average, mostly too small, which passes our bar of 25%. LAK's and HSE06's were 12% off. In amorphous InGaZnO₄, ZnGa₂O₄ and ZnAl₂O₄, seven separations of O 1s from a metal's line, less the same in that metal's own oxide, were 92% (0.23 eV) off in r²SCAN, which misses that bar, though the sources themselves scatter by 0.1 to 0.3 eV. The shifts of metal–metal bonds in GaSe and InSe had the right sign and were 33% too small, but are too few for a test. No shift at a vacancy or a hydride was checked.", "series": "XPS shifts: single H atoms in oxygen vacancies in amorphous Ga₂O₃", "cell": {"name": "cell 5, site 165", "atoms_with_no_defect": "Ga72 O108", "side_Å": 12.87, "film's_density_g/cm³": 5.26}, "charge": "−1", "hydrogen_is": "H on metal", "metals_about_the_vacant_site_in_the_perfect_film": "Ga3", "atoms_within_4_Å_of_the_defect_or_described_below,_by_their_numbers_in_this_cell,_xyz_in_Å": "the vacant site: -0.26 0.34 -0.02; H 179: 0.00 0.00 0.00; Ga 4: 0.35 -0.70 1.48; Ga 41: 0.63 -0.11 -1.78; O 106: -1.55 1.92 -0.32; Ga 20: -2.46 0.38 -0.15; O 108: -0.44 -1.66 -1.74; O 119: 2.17 0.61 -1.04; O 93: -0.66 0.48 2.53; O 80: -2.19 -1.29 0.55; O 168: 0.51 -2.47 0.67; O 143: 2.16 -0.28 1.52; O 126: -0.14 1.33 -2.73; Ga 27: -1.18 -2.75 -0.31; Ga 22: -0.81 2.81 -1.72; Ga 2: 2.78 1.34 0.63; O 130: -3.07 -0.01 -1.84; Ga 59: -2.33 2.81 1.31; O 115: 1.87 2.81 1.37; O 75: -3.53 1.32 1.02; Ga 42: -0.49 2.55 2.85; O 160: 0.48 3.78 -0.93; O 97: 1.55 -1.08 -3.26; O 142: 0.07 -1.95 3.24", "about_this_form": ["Its H is bonded as at charge +1, and metals nearby trap the two further electrons. Except in Ga-rich films with no In, such forms nearly always lie over their site's form at +1 in HSE06, even with the Fermi level at the conduction edge."], "atoms": [{"line": "O 1s of atom 130", "is": "the most changed O within 4 Å", "neighbours_(and_how_many_O_each_metal_has)": "Ga at 1.83 Å (4 O), Ga at 1.88 Å (4 O), Ga at 1.90 Å (4 O)", "from_the_defect_Å": 3.37, "in_the_perfect_film": "Ga at 1.86 Å (4 O), Ga at 1.89 Å (5 O), Ga at 1.89 Å (5 O)", "moved_from_there_Å": 0.14, "initial-state_shift_in_r²SCAN_eV": 0.35, "of_which_the_change_from_the_perfect_film_eV": 0.65, "shift_with_the_hole_eV": {"r²SCAN": 0.37, "LAK": 0.37, "HSE06": 0.4}}, {"line": "Ga 2p of atom 4", "is": "the nearest metal to an H on metal", "neighbours": "O at 1.86, 1.88, 1.95 and 2.17 Å; H at 1.67 Å; nearest metal Ga at 2.94 Å", "from_the_defect_Å": 1.67, "in_the_perfect_film": "O at 1.86, 1.88, 1.97, 1.98 and 2.04 Å; nearest metal Ga at 2.95 Å", "moved_from_there_Å": 0.09, "initial-state_shift_in_r²SCAN_eV": -0.03, "of_which_the_change_from_the_perfect_film_eV": 0.14, "shift_with_the_hole_eV": {"r²SCAN": -0.34, "LAK": -0.33, "HSE06": -0.36}}, {"line": "Ga 2p of atom 59", "is": "a metal with a share of the trapped electrons", "neighbours": "O at 1.94, 1.96, 2.02 and 2.02 Å; nearest metal Ga at 2.42 Å", "from_the_defect_Å": 3.49, "in_the_perfect_film": "O at 1.88, 1.89, 1.93, 1.94 and 2.00 Å; nearest metal Ga at 2.93 Å", "moved_from_there_Å": 1.17, "s_electrons_gained_in_r²SCAN": 0.13, "initial-state_shift_in_r²SCAN_eV": -0.59, "of_which_the_change_from_the_perfect_film_eV": -0.62, "shift_with_the_hole_eV": {"r²SCAN": -1.14, "LAK": -1.19, "HSE06": -1.25}}, {"line": "Ga 2p of atom 42", "is": "a metal with a share of the trapped electrons", "neighbours": "O at 1.89, 2.03, 2.04 and 2.10 Å; nearest metal Ga at 2.42 Å", "from_the_defect_Å": 3.63, "in_the_perfect_film": "O at 1.81, 1.83, 1.84 and 1.92 Å; nearest metal Ga at 3.10 Å", "moved_from_there_Å": 0.25, "s_electrons_gained_in_r²SCAN": 0.1, "initial-state_shift_in_r²SCAN_eV": -0.56, "of_which_the_change_from_the_perfect_film_eV": -0.52, "shift_with_the_hole_eV": {"r²SCAN": -1.1, "LAK": -1.13, "HSE06": -1.2}}], "other_atoms_within_4_Å": {"columns": "the atom (and its neighbours), its distance from the defect in Å, its initial-state shift in r²SCAN, and the change in that from the perfect film, in eV", "rows": ["Ga 41 (4 O and 1 H, was 5 O) 1.89 0.09 0.57", "O 106 (Ga3, was Ga4) 2.06 -0.58 -0.22", "Ga 20 (4 O, was 5 O) 2.21 -0.06 0.58", "O 108 (Ga3) 2.44 -0.15 0.32", "O 119 (Ga3) 2.48 -0.44 0.27", "O 93 (Ga3) 2.59 -0.67 -0.61", "O 80 (Ga3) 2.59 0.55 0.52", "O 168 (Ga3) 2.61 0.00 0.30", "O 143 (Ga3) 2.66 -0.01 0.03", "O 126 (Ga3) 2.88 0.10 0.21", "Ga 27 (6 O) 3.01 -0.17 0.15", "Ga 22 (4 O) 3.05 -0.25 -0.10", "Ga 2 (5 O) 3.15 -0.17 0.10", "O 115 (Ga3) 3.54 -0.46 -0.06", "O 75 (Ga3) 3.57 0.05 -0.03", "O 160 (Ga3) 3.64 -0.93 -0.20", "O 97 (Ga3) 3.77 0.06 0.33", "O 142 (Ga4) 3.78 0.17 -0.04"]}, "initial-state_shifts_in_r²SCAN_of_the_cell's_107_O": {"mean_change_from_the_perfect_film_of_the_14_within_4_Å_eV": 0.1, "greatest_eV": {"here": 1.16, "at_the_same_sites_in_the_perfect_film": 1.3}, "number_over_+0.8_eV": {"here": 1, "at_the_same_sites_in_the_perfect_film": 1}}, "rough_addition_to_the_shifts_beside_the_defect_if_it_were_alone,_with_no_background_or_free_carriers,_as_a_point_charge_in_the_film's_calculated_static_permittivity_eV": -0.24, "mean_seconds_for_one_hole_on_16_vCPUs,_with_the_last_two_starting_from_r²SCAN's_orbitals": {"the start in PBEsol": 250, "r²SCAN": 304, "LAK": 300, "HSE06": 2248}, "run_times": ["r²SCAN ground state, with core levels and field gradients, in VASP, 2 runs (180 atoms): 764 to 991 s each on 16 vCPUs (AMD EPYC).", "single points with a core hole in r²SCAN, then LAK, then HSE06, in VASP, 4 runs (180 atoms): 2,540 to 3,644 s each on 16 vCPUs (AMD EPYC, Intel Xeon).", "LAK ground state, with core levels and field gradients, in VASP (180 atoms): 854 s on 16 vCPUs (AMD EPYC).", "HSE06 ground state, with core levels and field gradients, in VASP (180 atoms): 3,676 s on 16 vCPUs (AMD EPYC)."]}